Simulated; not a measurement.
{"formula": "SrLaCuGaO5", "space_group": "Cc", "property": "effective masses", "method": {"name": "r²SCAN without spin–orbit coupling or phonons, as the bare bands' conductivity masses, averaged over each edge's carriers at 300 K", "program": "The DFT code and BoltzTraP2 26.3.1", "known_error": "We have no test on magnets, whose masses depend strongly on the functional."}, "notes": ["A carrier's mass is the harmonic mean over directions.", "The distance to the next band is the least at one k-point, among the states within 0.1 eV of the edge.", "The moments are held in their order, which a real crystal may have lost at 300 K. Another order, even of nearly the same energy, can halve or double a heavy mass.", "Values are capped at 50 mₑ. A heavier mass is only rough, and the interpolation's noise can make it far too light.", "Coordinates of k are in the reciprocal axes of the conventional cell.", "The remaining notes are on the crystal's structure and ground state.", "r²SCAN can choose the wrong magnetic order, or give one to a crystal that really has none."], "caution": "Some of these results are doubtful; see the notes after them.", "structure": {"cell": {"a": 17.389, "b": 5.539, "c": 5.333, "beta": 107.57}, "sites": [["Sr", "4a", 0, 0.2347, 0], ["La", "4a", 0.2145, 0.2664, 0.2112], ["Cu", "4a", 0.1071, 0.2484, 0.6065], ["Ga", "4a", 0.3614, 0.183, 0.8208], ["O", "4a", 0.1114, 0.4952, 0.3566], ["O", "4a", 0.1219, 0.0009, 0.8724], ["O", "4a", 0.2633, 0.3166, 0.7979], ["O", "4a", 0.3544, 0.1283, 0.4613], ["O", "4a", 0.462, 0.2931, 0.9815]], "relaxed_in": "r²SCAN", "starting_structure": "a calculated one from the Materials Project"}, "values": {"electron_mass_mₑ": 1.3, "electron_masses_by_direction_mₑ": {"along c": 0.83, "along b": 0.87, "normal to the bc plane": "over 50"}, "electron_density_of_states_mass_mₑ": 2.6, "effective_density_of_conduction_states_at_300_K_per_cm3": 1e+20, "conduction_bottom_at": "near k = (0, 0.5, 0.5)", "distance_to_the_next_conduction_band_of_its_spin_eV": 2.96, "hole_mass_mₑ": 0.65, "hole_masses_by_direction_mₑ": {"along b": 0.32, "along c": 0.69, "normal to the bc plane": "over 50"}, "hole_density_of_states_mass_mₑ": 1.8, "effective_density_of_valence_states_at_300_K_per_cm3": 5.9e+19, "valence_top_at": "zone-boundary point k = (0.5, 0.5, 0)", "distance_to_the_next_valence_band_of_its_spin_eV": 0.68}, "ground_state": {"method": "r²SCAN", "program": "dft", "energy_above_hull_meV_per_atom": 5, "magnetic_order": "antiferromagnetic"}, "notes_on_the_results": {"notes": ["Electrons, whose edge lies at a point near k = (0, 0.5, 0.5): 0.83 mₑ along c, 0.87 along b and 320 normal to the bc plane, with a harmonic mean of 1.28. Their density-of-states mass, with all bands and valleys, is 2.56 mₑ. At the edge's own wavevector, the next band of its spin lies 3.10 eV higher. Among the states within 0.1 eV of the edge, that vertical distance falls to about 2.96 eV.", "Holes, whose edge lies at the zone-boundary point k = (0.5, 0.5, 0): 0.32 mₑ along b, 0.69 along c and 4000 normal to the bc plane, with a harmonic mean of 0.65. Their density-of-states mass, with all bands and valleys, is 1.77 mₑ. At the edge's own wavevector, the next band of its spin lies 0.87 eV lower. Among the states within 0.1 eV of the edge, that vertical distance falls to about 0.68 eV.", "HSE06 puts the conduction bottom at zone-boundary point k = (0.5, 0.5, −0.5), so the electrons' masses may differ from these.", "The gap of these bands, 0.68 eV, is well under HSE06's, 3.03, but HSE06 can overstate the gaps of such compounds, so either may be the nearer.", "The remaining notes are on the crystal's structure and ground state.", "Learned potentials relaxed some other structures of this formula and put them higher, and DFT didn't calculate them, so one may still be lower.", "Without a U, the gap in r²SCAN of a compound with moments on an open d shell can be several times too narrow."]}, "run_times": {"this_property": ["r²SCAN single point with band energies, 6 runs (18 atoms, 147 k-points, spin-polarised): from 38 s (bands at 2 k-points) to 1.9 min (bands at 320 k-points) on 16 vCPUs (AMD EPYC), summing to 8.2 min.", "BoltzTraP2, band interpolation and Boltzmann transport (18 atoms, 4 bands, 622 irreducible k-points): 6 s on 4 vCPUs (Intel Xeon).", "Together these used 2.2 vCPU-hours."]}}